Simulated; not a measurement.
{"formula": "CoNi2", "space_group": "Immm", "property": "magnetic ground state among collinear orders", "method": {"name": "r²SCAN", "program": "dft", "known_error": "On metals of V to Ni other than oxides and halides in our tests, it told rightly whether a magnet has a net moment or is an antiferromagnet in 82 of 96, made strong magnets' net moments 14% too large on average, and gave moments to 13 of 22 that have no magnetic order. Its competing phases and elements may have used one too. Put on one zero, their energies agreed within 0.13 meV per atom in nine of ten, but about one magnetic run in fifty ended in another state."}, "notes": ["The moments are spins alone, and a site's is that within a sphere whose radius is about 0.4 of its atom's shortest bond.", "Moments that are too large can reverse the polarisation's sign, as they do in iron.", "r²SCAN puts the magnetic metals Cr, Fe and Co too low in energy beside many of their compounds, so one that has been made can seem unstable, most of all where that element is among its competing phases.", "In our tests r²SCAN made most magnetic metals' net moments too large, a few by over half. A weak moment can be several times too large, and even a large one may not be real."], "caution": "Some of these results are doubtful; see the notes after them.", "structure": {"cell": {"a": 2.444, "b": 3.525, "c": 7.354}, "sites": [["Co", "2a", 0, 0, 0], ["Ni", "4i", 0, 0, 0.334]], "relaxed_in": "r²SCAN", "starting_structure": "a calculated one from the Alexandria database"}, "values": {"magnetic_order": "ferromagnetic", "kind_of_order_is_decided_in_this_method": true, "net_moment_μB_per_formula_unit": 3.27, "magnetisation_T": 1.2, "site_moments_μB": {"Co": 2.03, "Ni": 0.75}, "spin_polarisation_at_fermi_level_percent": -64, "list_of_orders": [{"order": "parallel spins", "energy_meV_per_magnetic_atom": 0}, {"order": "spins opposed in none of the Ni–Ni pairs at 2.44 Å, 1/10 of the Co–Ni pairs at 2.46 Å and none of the Co–Co pairs at 3.52 Å", "energy_meV_per_magnetic_atom": 47}, {"order": "spins opposed in none of the Ni–Ni pairs at 2.44 Å, 1/5 of the Co–Ni pairs at 2.46 Å and none of the Co–Co pairs at 3.52 Å (0.5 μB on Ni)", "energy_meV_per_magnetic_atom": 94}, {"order": "spins opposed in all of the Ni–Ni pairs at 2.44 Å, 2/5 of the Co–Ni pairs at 2.46 Å and none of the Co–Co pairs at 3.52 Å (0.3 μB on Ni)", "energy_meV_per_magnetic_atom": 158}]}, "ground_state": {"method": "r²SCAN", "program": "dft", "energy_above_hull_meV_per_atom": 6}, "notes_on_the_results": {"notes": ["By their coarse meshes of k-points, the list's energies can be several meV off.", "The polarisation is averaged over about 0.1 eV, and is negative since it favours the minority spin.", "This is the lowest state found from 11 collinear starts. The list's distances and energies, per Co or Ni atom, are from rougher runs with fewer k-points, on the structure relaxed from parallel spins. With the two compared states relaxed and with the full k-points, the best other state of short period lies 91 meV per Co or Ni atom higher. An order that turns over less often, as with two layers up and two down, lies closer to parallel spins, at +45 meV per Co or Ni atom with the full k-points, but isn't counted as the best other state. The list leaves out further states, from +130 up."]}}